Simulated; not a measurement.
{"formula": "NaTiF4", "space_group": "Pbcn", "property": "magnetic ordering temperature, exchange couplings and magnons", "method": {"name": "r²SCAN+U (U = 1.4 eV on Ti) fit to collinear orders' energies, with a classical Monte Carlo", "program": "The DFT code and UppASD 6.0.2", "known_error": "On oxides and fluorides with a U it was mostly too low, and came within a quarter of the measured ordering temperature for 7 of 9 in our first test but only 1 of 11 in a second, where it gave 0.1 to 2 times the measured one, and it was far too high for a ferromagnetic iodide."}, "notes": ["The couplings are from the energies of collinear orders, with the relaxed crystal held. 15 runs were made, in cells of up to 48 atoms. The k-meshes have 16 to 36 points.", "The magnons are from linear spin-wave theory without anisotropy.", "The Curie–Weiss temperature is much rougher than an ordering temperature, and can have the wrong sign where couplings compete.", "A coupling's neighbours are the number of such pairs that an atom of its first site has, on average.", "With the same couplings, quantum spins S would have mean-field and Curie–Weiss temperatures (S + 1)/S times as large as these classical ones.", "With a U the couplings and magnons may still be too strong. Classical spins order too low, which can hide that in the temperature.", "The remaining notes are on the crystal's structure and ground state.", "In our tests on five chlorides and bromides, the gap in r²SCAN with a U was up to 1.5 eV too narrow. We have tested no fluoride, whose gap may be several eV too narrow.", "r²SCAN+U can choose the wrong magnetic order, or give one to a crystal that really has none.", "A U can give moments to a compound with one d electron that really has none, as it does the metal SrVO₃, and VO₂, whose ions really pair."], "caution": "Some of these results are doubtful; see the notes after them.", "structure": {"cell": {"a": 4.961, "b": 5.801, "c": 11.009}, "sites": [["Na", "4a", 0, 0, 0], ["Ti", "4c", 0, 0.3334, 0.25], ["F", "8d", 0.1794, 0.3097, 0.0991], ["F", "8d", 0.2447, 0.0757, 0.3159]], "relaxed_in": "r²SCAN+U (U = 1.4 eV on Ti)", "starting_structure": "a measured one from the Crystallography Open Database"}, "values": {"neel_temperature_K": 9.6, "mean_field_temperature_K": 22, "curie_weiss_temperature_K": -21, "model_keeps_the_order": true, "magnon_bandwidth_meV": 11, "fastest_magnon_speed_km_per_s": 5.0, "slowest_magnon_speed_km_per_s": 0.1, "mean_spins_with_what_they_induce_μB": {"Ti": 1.0}, "chief_couplings": [{"pair": "Ti–Ti", "distance_Å": 3.82, "neighbours": 4, "spins": "opposed", "J_meV": -1.38}, {"pair": "Ti–Ti", "distance_Å": 4.96, "neighbours": 2, "spins": "parallel", "J_meV": 0.0}, {"pair": "Ti–Ti", "distance_Å": 5.8, "neighbours": 2, "spins": "parallel", "J_meV": -0.01}, {"pair": "Ti–Ti", "distance_Å": 5.83, "neighbours": 2, "spins": "opposed", "J_meV": 0.0}, {"pair": "Ti–Ti", "distance_Å": 7.63, "neighbours": 4, "spins": "parallel", "J_meV": 0.02}]}, "ground_state": {"method": "r²SCAN+U", "program": "dft", "energy_above_hull_meV_per_atom": 0, "magnetic_order": "antiferromagnetic"}, "notes_on_the_results": {"notes": ["They are fitted to E = −Σ J e·e over pairs of unit vectors, so a positive J favours parallel spins. There are 7 couplings, out to 7.6 Å, which take in those of longer bonds. Of the couplings, 2 are too small to tell from none, and taken as none. The fit misses the energies by 0.00 meV per spin, where those energies span 5.5 meV per spin.", "All of one atom's couplings add up to: Ti +5.61 meV. In such a sum each counts as positive where it favours this order. In the model, parallel spins lie 5.5 meV per spin above this order, with the structure held.", "In the model this order is stable against every small turn, so no spiral, canting or other order lies lower.", "In one direction its order has next to no stiffness, since its layers or chains are hardly coupled or since couplings cancel, and a lone layer or chain of such spins never quite orders. So the Monte Carlo's figure is only an estimate: the temperature at which the order spreads across the finite sample that was simulated, or across one of its layers. Whether and where the real crystal orders would depend on its anisotropy and on quantum fluctuations, which are left out."]}, "run_times": {"this_property": ["r²SCAN+U single point, 3 runs (24 atoms, 36 k-points, spin-polarised): 29 to 37 s each on 4 vCPUs (AMD EPYC), summing to 97 s.", "r²SCAN+U single point, 12 runs (spin-polarised): from 8 s (24 atoms, 36 k-points) to 43 s (48 atoms, 16 k-points) on 16 vCPUs (AMD EPYC), summing to 4.7 min.", "UppASD, classical Heisenberg Monte Carlo temperature scan with the model's ground state and spin waves (4 spins and 28 couplings per cell, supercells of some thousands of spins): 26 s on 16 vCPUs (Intel Xeon).", "Together these used 88 vCPU-minutes."]}}